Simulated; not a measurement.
{"material": "amorphous B₀.₈Si₀.₂O₁.₆ on 4H-SiC", "family": "amorphous insulators on GaN and silicon carbide", "design": {"channel": "4H-SiC", "host": "B", "guest": "Si", "share": 0.2, "nitrogen": 0}, "what": "one periodic stack of amorphous B₀.₈Si₀.₂O₁.₆ and 4H-SiC(0001), with two interfaces", "formula": "B36C120H24O84Si129", "method": "Quenched from the melt with the learned potential PET-MAD, and partly relaxed in r²SCAN with the channel's inner planes held. The barriers use this stack's line-up, HSE06 edges for the channel, and dielectric-dependent PBE0 edges for the vibrating glass. The channel is two mirrored halves, whose backs are capped with hydrogen and face each other across a gap.", "check_against_measurements": {"summary": "Barriers for holes were compared with 18 photoemission values from three groups, mostly of simple oxides on GaN. A change of insulator within one group's values was 0.63 eV off, against 1.03 eV for predicting no change, but among the metal oxides alone it was hardly better than predicting no change. Barriers for electrons failed the same check (1.6 eV off, no better than no change), and oxynitrides, the interface's own dipole and the other properties are unchecked.", "properties": {"barrier for holes": {"bar": "missed, with an error in a change of 0.63 eV, where 0.5 was allowed and predicting no change gives 1.03", "least_change_taken_as_resolved": "0.65 eV"}}, "failed": {"barrier for electrons": "an error in a change of 1.63 eV, against a bar of 0.50 and 1.60 for predicting no change"}}, "known_limit": "Against 12 measured cases on GaN and SiC, ten of this method's conduction edges were within about 0.8 eV, as often high as low. MgO's was about 3 eV too low, and that of an oxide of Al and Ti 1.5 eV too high. So a change in the barrier for electrons between insulators was no better than predicting none.", "caveats": ["By our own rule, a cell is partly crystallised if its cations' strongest Bragg peak is over half a perfect crystal's. Glassy ones have 0.15 to 0.4 of it, and some lie between.", "The hybrid's gaps of these glasses can miss those of real films by about 2 eV either way. Silica's is 9.9 eV against a measured 8.9 (Afanas'ev and Stesmans, 2000), and MgO's barriers on GaN are 2.3 eV for holes and 0.1 for electrons, against a measured 1.2 and 2.8 (Supardan and colleagues, 2019)."], "quench_ps": 13.8, "partly_crystallised": false, "strongest_bragg_peak_of_the_cations": 0.185, "barriers_ev": {"electrons": 4.421, "holes": 2.825}, "r2scan_gap_at_one_k_point_ev": 0.426, "largest_force_left_ev_angstrom": 0.07, "structure_from_learned_potential": {"lattice_angstrom": [[9.228, 5.328, 0.0], [-9.228, 5.328, 0.0], [0.0, 0.0, 46.577]], "sites_fractional": [["Si", 0.9984, 0.4989, 0.5888], ["Si", 0.1706, 0.8323, 0.5901], ["Si", 0.9972, 0.9994, 0.5896], ["Si", 0.1699, 0.3348, 0.5887], ["Si", 0.335, 0.6673, 0.5865], ["Si", 0.3367, 0.1713, 0.5889], ["Si", 0.5063, 0.5085, 0.5879], ["Si", 0.6663, 0.8381, 0.5866], ["Si", 0.5006, 0.0001, 0.5876], ["Si", 0.6577, 0.332, 0.5895], ["Si", 0.8295, 0.6669, 0.5887], ["Si", 0.8352, 0.1751, 0.5893], ["C", 0.1653, 0.6655, 0.5752], ["C", 0.3334, 0.0017, 0.5758], ["C", 0.1662, 0.1647, 0.576], ["C", 0.3362, 0.5011, 0.5748], ["C", 0.4998, 0.8354, 0.5728], ["C", 0.4988, 0.3378, 0.5744], ["C", 0.6695, 0.6728, 0.5737], ["C", 0.8342, 0.0058, 0.5755], ["C", 0.666, 0.1696, 0.5756], ["C", 0.8295, 0.4987, 0.5763], ["C", 0.001, 0.8328, 0.5769], ["C", 0.0024, 0.3356, 0.5748], ["Si", 0.166, 0.6664, 0.5345], ["Si", 0.333, 0.0001, 0.5347], ["Si", 0.1664, 0.1661, 0.5349], ["Si", 0.3339, 0.4999, 0.5342], ["Si", 0.5, 0.8337, 0.5334], ["Si", 0.4998, 0.3342, 0.5342], ["Si", 0.667, 0.6676, 0.5338], ["Si", 0.8337, 0.0016, 0.5346], ["Si", 0.6667, 0.1674, 0.5346], ["Si", 0.8322, 0.4994, 0.5349], ["Si", 0.0004, 0.8332, 0.5351], ["Si", 0.0004, 0.3337, 0.5345], ["C", 0.1667, 0.5, 0.5209], ["C", 0.3333, 0.8333, 0.5209], ["C", 0.1667, 1.0, 0.5209], ["C", 0.3333, 0.3333, 0.5209], ["C", 0.5, 0.6667, 0.5209], ["C", 0.5, 0.1667, 0.5209], ["C", 0.6667, 0.5, 0.5209], ["C", 0.8333, 0.8333, 0.5209], ["C", 0.6667, 1.0, 0.5209], ["C", 0.8333, 0.3333, 0.5209], ["C", 0.0, 0.6667, 0.5209], ["C", 0.0, 0.1667, 0.5209], ["Si", 0.1667, 0.5, 0.4803], ["Si", 0.3333, 0.8333, 0.4803], ["Si", 0.1667, 1.0, 0.4803], ["Si", 0.3333, 0.3333, 0.4803], ["Si", 0.5, 0.6667, 0.4803], ["Si", 0.5, 0.1667, 0.4803], ["Si", 0.6667, 0.5, 0.4803], ["Si", 0.8333, 0.8333, 0.4803], ["Si", 0.6667, 1.0, 0.4803], ["Si", 0.8333, 0.3333, 0.4803], ["Si", 0.0, 0.6667, 0.4803], ["Si", 0.0, 0.1667, 0.4803], ["C", 0.1667, 0.6667, 0.4667], ["C", 0.3333, 0.0, 0.4667], ["C", 0.1667, 0.1667, 0.4667], ["C", 0.3333, 0.5, 0.4667], ["C", 0.5, 0.8333, 0.4667], ["C", 0.5, 0.3333, 0.4667], ["C", 0.6667, 0.6667, 0.4667], ["C", 0.8333, 0.0, 0.4667], ["C", 0.6667, 0.1667, 0.4667], ["C", 0.8333, 0.5, 0.4667], ["C", 0.0, 0.8333, 0.4667], ["C", 0.0, 0.3333, 0.4667], ["Si", 0.1667, 0.6667, 0.4262], ["Si", 0.3333, 0.0, 0.4262], ["Si", 0.1667, 0.1667, 0.4262], ["Si", 0.3333, 0.5, 0.4262], ["Si", 0.5, 0.8333, 0.4262], ["Si", 0.5, 0.3333, 0.4262], ["Si", 0.6667, 0.6667, 0.4262], ["Si", 0.8333, 0.0, 0.4262], ["Si", 0.6667, 0.1667, 0.4262], ["Si", 0.8333, 0.5, 0.4262], ["Si", 0.0, 0.8333, 0.4262], ["Si", 0.0, 0.3333, 0.4262], ["C", 1.0, 0.5, 0.4128], ["C", 0.1667, 0.8333, 0.4128], ["C", 0.0, 0.0, 0.4128], ["C", 0.1667, 0.3333, 0.4128], ["C", 0.3333, 0.6667, 0.4128], ["C", 0.3333, 0.1667, 0.4128], ["C", 0.5, 0.5, 0.4128], ["C", 0.6667, 0.8333, 0.4128], ["C", 0.5, 1.0, 0.4128], ["C", 0.6667, 0.3333, 0.4128], ["C", 0.8333, 0.6667, 0.4128], ["C", 0.8333, 0.1667, 0.4128], ["Si", 1.0, 0.5, 0.3721], ["Si", 0.1667, 0.8333, 0.3721], ["Si", 0.0, 0.0, 0.3721], ["Si", 0.1667, 0.3333, 0.3721], ["Si", 0.3333, 0.6667, 0.3721], ["Si", 0.3333, 0.1667, 0.3721], ["Si", 0.5, 0.5, 0.3721], ["Si", 0.6667, 0.8333, 0.3721], ["Si", 0.5, 1.0, 0.3721], ["Si", 0.6667, 0.3333, 0.3721], ["Si", 0.8333, 0.6667, 0.3721], ["Si", 0.8333, 0.1667, 0.3721], ["C", 0.1667, 0.6667, 0.3586], ["C", 0.3333, 0.0, 0.3586], ["C", 0.1667, 0.1667, 0.3586], ["C", 0.3333, 0.5, 0.3586], ["C", 0.5, 0.8333, 0.3586], ["C", 0.5, 0.3333, 0.3586], ["C", 0.6667, 0.6667, 0.3586], ["C", 0.8333, 0.0, 0.3586], ["C", 0.6667, 0.1667, 0.3586], ["C", 0.8333, 0.5, 0.3586], ["C", 0.0, 0.8333, 0.3586], ["C", 0.0, 0.3333, 0.3586], ["H", 0.1667, 0.6667, 0.3356], ["H", 0.3333, 0.0, 0.3356], ["H", 0.1667, 0.1667, 0.3356], ["H", 0.3333, 0.5, 0.3356], ["H", 0.5, 0.8333, 0.3356], ["H", 0.5, 0.3333, 0.3356], ["H", 0.6667, 0.6667, 0.3356], ["H", 0.8333, 0.0, 0.3356], ["H", 0.6667, 0.1667, 0.3356], ["H", 0.8333, 0.5, 0.3356], ["H", 0.0, 0.8333, 0.3356], ["H", 0.0, 0.3333, 0.3356], ["Si", 0.0103, 0.5079, 0.998], ["Si", 0.1593, 0.8371, 0.9993], ["Si", 0.9982, 0.9968, 0.0007], ["Si", 0.1665, 0.3333, 0.0012], ["Si", 0.3285, 0.6693, 0.9996], ["Si", 0.3251, 0.1718, 0.9978], ["Si", 0.4994, 0.5051, 0.0019], ["Si", 0.6652, 0.8289, 0.9991], ["Si", 0.5033, 0.0055, 0.9992], ["Si", 0.6659, 0.3344, 0.0074], ["Si", 0.8282, 0.6674, 0.0015], ["Si", 0.8315, 0.1682, 0.0008], ["C", 0.1661, 0.6735, 0.0137], ["C", 0.3327, 0.005, 0.0105], ["C", 0.1629, 0.1656, 0.0144], ["C", 0.3313, 0.5029, 0.0138], ["C", 0.4998, 0.8355, 0.0119], ["C", 0.497, 0.3336, 0.0128], ["C", 0.6648, 0.6676, 0.0157], ["C", 0.8312, 0.9997, 0.0125], ["C", 0.6661, 0.1684, 0.015], ["C", 0.8365, 0.5012, 0.012], ["C", 0.9954, 0.8316, 0.0149], ["C", 0.9997, 0.3365, 0.0125], ["Si", 0.1666, 0.6681, 0.0539], ["Si", 0.3328, 0.0007, 0.053], ["Si", 0.1659, 0.1659, 0.0544], ["Si", 0.333, 0.5011, 0.0542], ["Si", 0.4998, 0.8333, 0.0534], ["Si", 0.4985, 0.3327, 0.0546], ["Si", 0.6665, 0.6678, 0.055], ["Si", 0.833, 0.9995, 0.0537], ["Si", 0.6664, 0.1664, 0.0554], ["Si", 0.8352, 0.5008, 0.0544], ["Si", 0.9993, 0.8332, 0.0546], ["Si", 0.0004, 0.3343, 0.0537], ["C", 0.1667, 0.5, 0.0675], ["C", 0.3333, 0.8333, 0.0675], ["C", 0.1667, 1.0, 0.0675], ["C", 0.3333, 0.3333, 0.0675], ["C", 0.5, 0.6667, 0.0675], ["C", 0.5, 0.1667, 0.0675], ["C", 0.6667, 0.5, 0.0675], ["C", 0.8333, 0.8333, 0.0675], ["C", 0.6667, 1.0, 0.0675], ["C", 0.8333, 0.3333, 0.0675], ["C", 0.0, 0.6667, 0.0675], ["C", 0.0, 0.1667, 0.0675], ["Si", 0.1667, 0.5, 0.1081], ["Si", 0.3333, 0.8333, 0.1081], ["Si", 0.1667, 1.0, 0.1081], ["Si", 0.3333, 0.3333, 0.1081], ["Si", 0.5, 0.6667, 0.1081], ["Si", 0.5, 0.1667, 0.1081], ["Si", 0.6667, 0.5, 0.1081], ["Si", 0.8333, 0.8333, 0.1081], ["Si", 0.6667, 1.0, 0.1081], ["Si", 0.8333, 0.3333, 0.1081], ["Si", 0.0, 0.6667, 0.1081], ["Si", 0.0, 0.1667, 0.1081], ["C", 0.1667, 0.6667, 0.1217], ["C", 0.3333, 0.0, 0.1217], ["C", 0.1667, 0.1667, 0.1217], ["C", 0.3333, 0.5, 0.1217], ["C", 0.5, 0.8333, 0.1217], ["C", 0.5, 0.3333, 0.1217], ["C", 0.6667, 0.6667, 0.1217], ["C", 0.8333, 0.0, 0.1217], ["C", 0.6667, 0.1667, 0.1217], ["C", 0.8333, 0.5, 0.1217], ["C", 0.0, 0.8333, 0.1217], ["C", 0.0, 0.3333, 0.1217], ["Si", 0.1667, 0.6667, 0.1622], ["Si", 0.3333, 0.0, 0.1622], ["Si", 0.1667, 0.1667, 0.1622], ["Si", 0.3333, 0.5, 0.1622], ["Si", 0.5, 0.8333, 0.1622], ["Si", 0.5, 0.3333, 0.1622], ["Si", 0.6667, 0.6667, 0.1622], ["Si", 0.8333, 0.0, 0.1622], ["Si", 0.6667, 0.1667, 0.1622], ["Si", 0.8333, 0.5, 0.1622], ["Si", 0.0, 0.8333, 0.1622], ["Si", 0.0, 0.3333, 0.1622], ["C", 1.0, 0.5, 0.1756], ["C", 0.1667, 0.8333, 0.1756], ["C", 0.0, 0.0, 0.1756], ["C", 0.1667, 0.3333, 0.1756], ["C", 0.3333, 0.6667, 0.1756], ["C", 0.3333, 0.1667, 0.1756], ["C", 0.5, 0.5, 0.1756], ["C", 0.6667, 0.8333, 0.1756], ["C", 0.5, 1.0, 0.1756], ["C", 0.6667, 0.3333, 0.1756], ["C", 0.8333, 0.6667, 0.1756], ["C", 0.8333, 0.1667, 0.1756], ["Si", 1.0, 0.5, 0.2162], ["Si", 0.1667, 0.8333, 0.2162], ["Si", 0.0, 0.0, 0.2162], ["Si", 0.1667, 0.3333, 0.2162], ["Si", 0.3333, 0.6667, 0.2162], ["Si", 0.3333, 0.1667, 0.2162], ["Si", 0.5, 0.5, 0.2162], ["Si", 0.6667, 0.8333, 0.2162], ["Si", 0.5, 1.0, 0.2162], ["Si", 0.6667, 0.3333, 0.2162], ["Si", 0.8333, 0.6667, 0.2162], ["Si", 0.8333, 0.1667, 0.2162], ["C", 0.1667, 0.6667, 0.2298], ["C", 0.3333, 0.0, 0.2298], ["C", 0.1667, 0.1667, 0.2298], ["C", 0.3333, 0.5, 0.2298], ["C", 0.5, 0.8333, 0.2298], ["C", 0.5, 0.3333, 0.2298], ["C", 0.6667, 0.6667, 0.2298], ["C", 0.8333, 0.0, 0.2298], ["C", 0.6667, 0.1667, 0.2298], ["C", 0.8333, 0.5, 0.2298], ["C", 0.0, 0.8333, 0.2298], ["C", 0.0, 0.3333, 0.2298], ["H", 0.1667, 0.6667, 0.2527], ["H", 0.3333, 0.0, 0.2527], ["H", 0.1667, 0.1667, 0.2527], ["H", 0.3333, 0.5, 0.2527], ["H", 0.5, 0.8333, 0.2527], ["H", 0.5, 0.3333, 0.2527], ["H", 0.6667, 0.6667, 0.2527], ["H", 0.8333, 0.0, 0.2527], ["H", 0.6667, 0.1667, 0.2527], ["H", 0.8333, 0.5, 0.2527], ["H", 0.0, 0.8333, 0.2527], ["H", 0.0, 0.3333, 0.2527], ["O", 0.2296, 0.7204, 0.6683], ["O", 0.7965, 0.0751, 0.7818], ["O", 0.3625, 0.1901, 0.624], ["B", 0.7612, 0.7644, 0.6825], ["O", 0.9192, 0.7085, 0.797], ["O", 0.5289, 0.6206, 0.7721], ["O", 0.4339, 0.4462, 0.7048], ["O", 0.7496, 0.4115, 0.7208], ["B", 0.5852, 0.4663, 0.8383], ["O", 0.7044, 0.8505, 0.698], ["O", 0.2671, 0.0903, 0.7865], ["O", 0.4649, 0.0631, 0.6905], ["B", 0.567, 0.8411, 0.8868], ["O", 0.0049, 0.9787, 0.9659], ["B", 0.524, 0.7458, 0.7684], ["Si", 0.4988, 0.8314, 0.6337], ["O", 0.1839, 0.3419, 0.6225], ["O", 0.0451, 0.5337, 0.9634], ["O", 0.5609, 0.0575, 0.7923], ["O", 0.8406, 0.8032, 0.8829], ["O", 0.3266, 0.884, 0.7754], ["O", 0.5144, 0.5158, 0.9674], ["O", 0.4826, 0.8128, 0.6678], ["O", 0.18, 0.6008, 0.8669], ["O", 0.1649, 0.2129, 0.9233], ["B", 0.3278, 0.37, 0.8209], ["O", 0.0247, 0.9521, 0.8142], ["B", 0.4908, 0.2801, 0.638], ["O", 0.0364, 0.0336, 0.8899], ["O", 0.1091, 0.1576, 0.6593], ["O", 0.8051, 0.6587, 0.9671], ["B", 0.0601, 0.366, 0.722], ["O", 0.6972, 0.9771, 0.8838], ["O", 0.1093, 0.8526, 0.6689], ["O", 0.4899, 0.3313, 0.665], ["O", 0.0533, 0.3451, 0.6631], ["O", 0.647, 0.838, 0.6219], ["B", 0.6709, 0.6192, 0.6366], ["B", 0.984, 0.7592, 0.6817], ["O", 0.4654, 0.3927, 0.8208], ["B", 0.7034, 0.1318, 0.7852], ["O", 0.7871, 0.2798, 0.7799], ["O", 0.2057, 0.8491, 0.8811], ["B", 0.9964, 0.8128, 0.8172], ["O", 0.2153, 0.2315, 0.8269], ["Si", 0.2557, 0.7323, 0.8897], ["O", 0.6232, 0.3204, 0.6246], ["B", 0.7989, 0.4899, 0.8602], ["O", 0.5394, 0.534, 0.6231], ["B", 0.0446, 0.8898, 0.9503], ["Si", 0.2454, 0.9682, 0.7635], ["O", 0.2582, 0.0173, 0.843], ["B", 0.2147, 0.2446, 0.9503], ["O", 0.191, 0.3795, 0.7184], ["B", 0.4602, 0.919, 0.7853], ["O", 0.3037, 0.1965, 0.9635], ["O", 0.6638, 0.7982, 0.9643], ["Si", 0.9263, 0.3462, 0.6453], ["B", 0.676, 0.0987, 0.951], ["O", 0.0744, 0.4927, 0.8222], ["O", 0.0222, 0.465, 0.7131], ["B", 0.4129, 0.3845, 0.6784], ["O", 0.0556, 0.7775, 0.8399], ["B", 0.3447, 0.7092, 0.678], ["Si", 0.6858, 0.6458, 0.8854], ["B", 0.7584, 0.9919, 0.6842], ["O", 0.921, 0.4755, 0.8597], ["B", 0.7608, 0.4957, 0.7438], ["O", 0.5785, 0.7248, 0.8894], ["O", 0.2849, 0.4693, 0.816], ["B", 0.0379, 0.1362, 0.9073], ["B", 0.1749, 0.8833, 0.8549], ["O", 0.8536, 0.0139, 0.664], ["B", 0.4308, 0.0678, 0.7195], ["O", 0.5847, 0.5644, 0.8567], ["O", 0.1308, 0.8436, 0.9646], ["O", 0.8021, 0.661, 0.6239], ["O", 0.1881, 0.6609, 0.9214], ["O", 0.3085, 0.0419, 0.7323], ["B", 0.5898, 0.0771, 0.7034], ["O", 0.697, 0.4363, 0.838], ["O", 0.3055, 0.6662, 0.9649], ["B", 0.9832, 0.0545, 0.6493], ["O", 0.3377, 0.614, 0.6975], ["B", 0.9626, 0.721, 0.769], ["O", 0.7063, 0.0764, 0.6925], ["O", 0.8046, 0.1608, 0.9664], ["O", 0.5026, 0.9786, 0.6227], ["O", 0.1894, 0.8234, 0.6246], ["O", 0.9359, 0.6191, 0.6861], ["B", 0.0574, 0.5276, 0.8498], ["B", 0.9551, 0.8909, 0.8982], ["Si", 0.8834, 0.4595, 0.6981], ["O", 0.484, 0.804, 0.7895], ["O", 0.668, 0.662, 0.6646], ["O", 0.6794, 0.0998, 0.9226], ["O", 0.9713, 0.983, 0.6241], ["B", 0.1571, 0.3074, 0.6528], ["O", 0.9975, 0.8496, 0.9236], ["B", 0.1445, 0.432, 0.8092], ["O", 0.0782, 0.8462, 0.7587], ["Si", 0.9185, 0.2432, 0.7715], ["O", 0.2943, 0.3979, 0.6686], ["O", 0.6405, 0.4812, 0.7583], ["Si", 0.1947, 0.0782, 0.8178], ["B", 0.1819, 0.7989, 0.6534], ["O", 0.8959, 0.6076, 0.7506], ["O", 0.6741, 0.6786, 0.7304], ["O", 0.7768, 0.5503, 0.8835], ["O", 0.9579, 0.2493, 0.7381], ["B", 0.3075, 0.4684, 0.7003], ["O", 0.8977, 0.8153, 0.6899], ["O", 0.918, 0.1525, 0.9103], ["B", 0.1785, 0.6209, 0.9488], ["O", 0.5423, 0.0362, 0.9651], ["O", 0.5603, 0.0888, 0.7322], ["B", 0.6069, 0.5854, 0.7538], ["O", 0.8239, 0.3552, 0.6701], ["Si", 0.6589, 0.6477, 0.9517], ["B", 0.6411, 0.7823, 0.7245], ["O", 0.8414, 0.202, 0.6243], ["O", 0.173, 0.3259, 0.9665], ["O", 0.9872, 0.4876, 0.6239], ["O", 0.4312, 0.8289, 0.8894], ["O", 0.567, 0.8206, 0.742], ["O", 0.07, 0.3287, 0.7885], ["O", 0.6497, 0.5987, 0.9202], ["B", 0.7697, 0.077, 0.9041], ["O", 0.3597, 0.6851, 0.6211]]}, "structure_after_r2scan": {"lattice_angstrom": [[9.228, 5.328, 0.0], [-9.228, 5.328, 0.0], [0.0, 0.0, 46.577]], "sites_fractional": [["Si", 0.9974, 0.4961, 0.5888], ["Si", 0.1702, 0.8319, 0.5894], ["Si", 0.9991, 0.9986, 0.589], ["Si", 0.1701, 0.3316, 0.5884], ["Si", 0.3355, 0.6658, 0.5867], ["Si", 0.3375, 0.1695, 0.5884], ["Si", 0.5057, 0.5053, 0.5869], ["Si", 0.667, 0.8357, 0.5863], ["Si", 0.501, 0.997, 0.588], ["Si", 0.6589, 0.33, 0.5889], ["Si", 0.83, 0.665, 0.5878], ["Si", 0.8359, 0.1718, 0.5892], ["C", 0.1652, 0.6638, 0.5755], ["C", 0.3347, 0.0002, 0.5757], ["C", 0.1673, 0.1633, 0.5754], ["C", 0.3354, 0.4994, 0.5747], ["C", 0.5002, 0.8334, 0.5728], ["C", 0.4996, 0.3357, 0.5738], ["C", 0.6694, 0.6709, 0.5732], ["C", 0.8351, 0.0037, 0.5754], ["C", 0.6666, 0.1669, 0.5757], ["C", 0.8303, 0.4972, 0.5758], ["C", 0.0012, 0.8316, 0.5763], ["C", 0.0027, 0.3337, 0.5748], ["Si", 0.166, 0.6658, 0.5347], ["Si", 0.3334, 0.9999, 0.5348], ["Si", 0.1667, 0.1657, 0.5347], ["Si", 0.3337, 0.4997, 0.5343], ["Si", 0.5, 0.8334, 0.5335], ["Si", 0.4998, 0.3337, 0.534], ["Si", 0.667, 0.6675, 0.5336], ["Si", 0.8338, 0.0012, 0.5346], ["Si", 0.6666, 0.1667, 0.5348], ["Si", 0.8323, 0.499, 0.5348], ["Si", 0.0004, 0.833, 0.535], ["Si", 0.0004, 0.3333, 0.5346], ["C", 0.1667, 0.5, 0.5209], ["C", 0.3333, 0.8333, 0.5209], ["C", 0.1667, 1.0, 0.5209], ["C", 0.3333, 0.3333, 0.5209], ["C", 0.5, 0.6667, 0.5209], ["C", 0.5, 0.1667, 0.5209], ["C", 0.6667, 0.5, 0.5209], ["C", 0.8333, 0.8333, 0.5209], ["C", 0.6667, 1.0, 0.5209], ["C", 0.8333, 0.3333, 0.5209], ["C", 0.0, 0.6667, 0.5209], ["C", 0.0, 0.1667, 0.5209], ["Si", 0.1667, 0.5, 0.4803], ["Si", 0.3333, 0.8333, 0.4803], ["Si", 0.1667, 1.0, 0.4803], ["Si", 0.3333, 0.3333, 0.4803], ["Si", 0.5, 0.6667, 0.4803], ["Si", 0.5, 0.1667, 0.4803], ["Si", 0.6667, 0.5, 0.4803], ["Si", 0.8333, 0.8333, 0.4803], ["Si", 0.6667, 1.0, 0.4803], ["Si", 0.8333, 0.3333, 0.4803], ["Si", 0.0, 0.6667, 0.4803], ["Si", 0.0, 0.1667, 0.4803], ["C", 0.1667, 0.6667, 0.4667], ["C", 0.3333, 0.0, 0.4667], ["C", 0.1667, 0.1667, 0.4667], ["C", 0.3333, 0.5, 0.4667], ["C", 0.5, 0.8333, 0.4667], ["C", 0.5, 0.3333, 0.4667], ["C", 0.6667, 0.6667, 0.4667], ["C", 0.8333, 0.0, 0.4667], ["C", 0.6667, 0.1667, 0.4667], ["C", 0.8333, 0.5, 0.4667], ["C", 0.0, 0.8333, 0.4667], ["C", 0.0, 0.3333, 0.4667], ["Si", 0.1667, 0.6667, 0.4262], ["Si", 0.3333, 0.0, 0.4262], ["Si", 0.1667, 0.1667, 0.4262], ["Si", 0.3333, 0.5, 0.4262], ["Si", 0.5, 0.8333, 0.4262], ["Si", 0.5, 0.3333, 0.4262], ["Si", 0.6667, 0.6667, 0.4262], ["Si", 0.8333, 0.0, 0.4262], ["Si", 0.6667, 0.1667, 0.4262], ["Si", 0.8333, 0.5, 0.4262], ["Si", 0.0, 0.8333, 0.4262], ["Si", 0.0, 0.3333, 0.4262], ["C", 1.0, 0.5, 0.4128], ["C", 0.1667, 0.8333, 0.4128], ["C", 0.0, 0.0, 0.4128], ["C", 0.1667, 0.3333, 0.4128], ["C", 0.3333, 0.6667, 0.4128], ["C", 0.3333, 0.1667, 0.4128], ["C", 0.5, 0.5, 0.4128], ["C", 0.6667, 0.8333, 0.4128], ["C", 0.5, 1.0, 0.4128], ["C", 0.6667, 0.3333, 0.4128], ["C", 0.8333, 0.6667, 0.4128], ["C", 0.8333, 0.1667, 0.4128], ["Si", 1.0, 0.5, 0.3721], ["Si", 0.1667, 0.8333, 0.3721], ["Si", 0.0, 0.0, 0.3721], ["Si", 0.1667, 0.3333, 0.3721], ["Si", 0.3333, 0.6667, 0.3721], ["Si", 0.3333, 0.1667, 0.3721], ["Si", 0.5, 0.5, 0.3721], ["Si", 0.6667, 0.8333, 0.3721], ["Si", 0.5, 1.0, 0.3721], ["Si", 0.6667, 0.3333, 0.3721], ["Si", 0.8333, 0.6667, 0.3721], ["Si", 0.8333, 0.1667, 0.3721], ["C", 0.1667, 0.6667, 0.3586], ["C", 0.3333, 0.0, 0.3586], ["C", 0.1667, 0.1667, 0.3586], ["C", 0.3333, 0.5, 0.3586], ["C", 0.5, 0.8333, 0.3586], ["C", 0.5, 0.3333, 0.3586], ["C", 0.6667, 0.6667, 0.3586], ["C", 0.8333, 0.0, 0.3586], ["C", 0.6667, 0.1667, 0.3586], ["C", 0.8333, 0.5, 0.3586], ["C", 0.0, 0.8333, 0.3586], ["C", 0.0, 0.3333, 0.3586], ["H", 0.1667, 0.6667, 0.3356], ["H", 0.3333, 0.0, 0.3356], ["H", 0.1667, 0.1667, 0.3356], ["H", 0.3333, 0.5, 0.3356], ["H", 0.5, 0.8333, 0.3356], ["H", 0.5, 0.3333, 0.3356], ["H", 0.6667, 0.6667, 0.3356], ["H", 0.8333, 0.0, 0.3356], ["H", 0.6667, 0.1667, 0.3356], ["H", 0.8333, 0.5, 0.3356], ["H", 0.0, 0.8333, 0.3356], ["H", 0.0, 0.3333, 0.3356], ["Si", 0.0085, 0.5036, 0.9991], ["Si", 0.1602, 0.8341, 0.9995], ["Si", 0.9989, 0.9942, 0.0002], ["Si", 0.1661, 0.3298, 0.0003], ["Si", 0.3286, 0.6661, 0.9999], ["Si", 0.3259, 0.1689, 0.9982], ["Si", 0.5021, 0.5046, 0.0002], ["Si", 0.6662, 0.8284, 0.9991], ["Si", 0.502, 0.0034, 0.9991], ["Si", 0.6661, 0.3329, 0.0072], ["Si", 0.83, 0.6665, 0.0018], ["Si", 0.8305, 0.1661, 0.0003], ["C", 0.1664, 0.671, 0.0141], ["C", 0.3327, 0.0027, 0.011], ["C", 0.1628, 0.1634, 0.0143], ["C", 0.3325, 0.4997, 0.0131], ["C", 0.4998, 0.8338, 0.0118], ["C", 0.4975, 0.3328, 0.0125], ["C", 0.6651, 0.6661, 0.0155], ["C", 0.8323, 0.9989, 0.0123], ["C", 0.6656, 0.1667, 0.015], ["C", 0.8364, 0.4996, 0.0126], ["C", 0.9966, 0.8304, 0.0151], ["C", 0.9994, 0.3328, 0.0126], ["Si", 0.1667, 0.6677, 0.054], ["Si", 0.3327, 0.0001, 0.053], ["Si", 0.1655, 0.1653, 0.0541], ["Si", 0.3334, 0.5004, 0.0537], ["Si", 0.4997, 0.833, 0.0532], ["Si", 0.4986, 0.3327, 0.0545], ["Si", 0.6662, 0.6674, 0.0547], ["Si", 0.8335, 0.9994, 0.0535], ["Si", 0.6664, 0.1662, 0.0552], ["Si", 0.8349, 0.5003, 0.0546], ["Si", 0.9993, 0.833, 0.0546], ["Si", 0.0003, 0.3332, 0.0536], ["C", 0.1667, 0.5, 0.0675], ["C", 0.3333, 0.8333, 0.0675], ["C", 0.1667, 1.0, 0.0675], ["C", 0.3333, 0.3333, 0.0675], ["C", 0.5, 0.6667, 0.0675], ["C", 0.5, 0.1667, 0.0675], ["C", 0.6667, 0.5, 0.0675], ["C", 0.8333, 0.8333, 0.0675], ["C", 0.6667, 1.0, 0.0675], ["C", 0.8333, 0.3333, 0.0675], ["C", 0.0, 0.6667, 0.0675], ["C", 0.0, 0.1667, 0.0675], ["Si", 0.1667, 0.5, 0.1081], ["Si", 0.3333, 0.8333, 0.1081], ["Si", 0.1667, 1.0, 0.1081], ["Si", 0.3333, 0.3333, 0.1081], ["Si", 0.5, 0.6667, 0.1081], ["Si", 0.5, 0.1667, 0.1081], ["Si", 0.6667, 0.5, 0.1081], ["Si", 0.8333, 0.8333, 0.1081], ["Si", 0.6667, 1.0, 0.1081], ["Si", 0.8333, 0.3333, 0.1081], ["Si", 0.0, 0.6667, 0.1081], ["Si", 0.0, 0.1667, 0.1081], ["C", 0.1667, 0.6667, 0.1217], ["C", 0.3333, 0.0, 0.1217], ["C", 0.1667, 0.1667, 0.1217], ["C", 0.3333, 0.5, 0.1217], ["C", 0.5, 0.8333, 0.1217], ["C", 0.5, 0.3333, 0.1217], ["C", 0.6667, 0.6667, 0.1217], ["C", 0.8333, 0.0, 0.1217], ["C", 0.6667, 0.1667, 0.1217], ["C", 0.8333, 0.5, 0.1217], ["C", 0.0, 0.8333, 0.1217], ["C", 0.0, 0.3333, 0.1217], ["Si", 0.1667, 0.6667, 0.1622], ["Si", 0.3333, 0.0, 0.1622], ["Si", 0.1667, 0.1667, 0.1622], ["Si", 0.3333, 0.5, 0.1622], ["Si", 0.5, 0.8333, 0.1622], ["Si", 0.5, 0.3333, 0.1622], ["Si", 0.6667, 0.6667, 0.1622], ["Si", 0.8333, 0.0, 0.1622], ["Si", 0.6667, 0.1667, 0.1622], ["Si", 0.8333, 0.5, 0.1622], ["Si", 0.0, 0.8333, 0.1622], ["Si", 0.0, 0.3333, 0.1622], ["C", 1.0, 0.5, 0.1756], ["C", 0.1667, 0.8333, 0.1756], ["C", 0.0, 0.0, 0.1756], ["C", 0.1667, 0.3333, 0.1756], ["C", 0.3333, 0.6667, 0.1756], ["C", 0.3333, 0.1667, 0.1756], ["C", 0.5, 0.5, 0.1756], ["C", 0.6667, 0.8333, 0.1756], ["C", 0.5, 1.0, 0.1756], ["C", 0.6667, 0.3333, 0.1756], ["C", 0.8333, 0.6667, 0.1756], ["C", 0.8333, 0.1667, 0.1756], ["Si", 1.0, 0.5, 0.2162], ["Si", 0.1667, 0.8333, 0.2162], ["Si", 0.0, 0.0, 0.2162], ["Si", 0.1667, 0.3333, 0.2162], ["Si", 0.3333, 0.6667, 0.2162], ["Si", 0.3333, 0.1667, 0.2162], ["Si", 0.5, 0.5, 0.2162], ["Si", 0.6667, 0.8333, 0.2162], ["Si", 0.5, 1.0, 0.2162], ["Si", 0.6667, 0.3333, 0.2162], ["Si", 0.8333, 0.6667, 0.2162], ["Si", 0.8333, 0.1667, 0.2162], ["C", 0.1667, 0.6667, 0.2298], ["C", 0.3333, 0.0, 0.2298], ["C", 0.1667, 0.1667, 0.2298], ["C", 0.3333, 0.5, 0.2298], ["C", 0.5, 0.8333, 0.2298], ["C", 0.5, 0.3333, 0.2298], ["C", 0.6667, 0.6667, 0.2298], ["C", 0.8333, 0.0, 0.2298], ["C", 0.6667, 0.1667, 0.2298], ["C", 0.8333, 0.5, 0.2298], ["C", 0.0, 0.8333, 0.2298], ["C", 0.0, 0.3333, 0.2298], ["H", 0.1667, 0.6667, 0.2527], ["H", 0.3333, 0.0, 0.2527], ["H", 0.1667, 0.1667, 0.2527], ["H", 0.3333, 0.5, 0.2527], ["H", 0.5, 0.8333, 0.2527], ["H", 0.5, 0.3333, 0.2527], ["H", 0.6667, 0.6667, 0.2527], ["H", 0.8333, 0.0, 0.2527], ["H", 0.6667, 0.1667, 0.2527], ["H", 0.8333, 0.5, 0.2527], ["H", 0.0, 0.8333, 0.2527], ["H", 0.0, 0.3333, 0.2527], ["O", 0.2583, 0.7561, 0.6674], ["O", 0.8434, 0.0619, 0.7911], ["O", 0.3654, 0.1887, 0.6234], ["B", 0.7551, 0.7193, 0.6846], ["O", 0.9469, 0.6734, 0.7996], ["O", 0.5749, 0.6073, 0.782], ["O", 0.4534, 0.471, 0.7015], ["O", 0.7586, 0.3972, 0.7228], ["B", 0.6223, 0.4367, 0.8389], ["O", 0.7118, 0.8092, 0.703], ["O", 0.2905, 0.0599, 0.7891], ["O", 0.5113, 0.056, 0.6951], ["B", 0.5727, 0.7823, 0.89], ["O", 0.0082, 0.9731, 0.9655], ["B", 0.5692, 0.7314, 0.7773], ["Si", 0.5034, 0.827, 0.6345], ["O", 0.1839, 0.3283, 0.6221], ["O", 0.0401, 0.5221, 0.9647], ["O", 0.6078, 0.0518, 0.7972], ["O", 0.8751, 0.7759, 0.8787], ["O", 0.3747, 0.8668, 0.7826], ["O", 0.526, 0.5196, 0.9657], ["O", 0.4947, 0.7985, 0.6685], ["O", 0.1954, 0.5618, 0.8712], ["O", 0.1662, 0.1924, 0.9234], ["B", 0.3481, 0.3363, 0.8281], ["O", 0.0477, 0.9158, 0.8168], ["B", 0.4939, 0.2785, 0.6374], ["O", 0.0316, 0.0192, 0.8889], ["O", 0.1051, 0.152, 0.661], ["O", 0.813, 0.661, 0.9673], ["B", 0.0734, 0.3186, 0.7256], ["O", 0.7068, 0.9111, 0.8942], ["O", 0.074, 0.8142, 0.667], ["O", 0.4946, 0.3309, 0.6643], ["O", 0.0589, 0.3459, 0.6619], ["O", 0.6498, 0.8343, 0.6216], ["B", 0.6702, 0.6116, 0.6354], ["B", 0.9819, 0.7063, 0.6846], ["O", 0.4826, 0.3514, 0.8286], ["B", 0.7509, 0.1207, 0.7907], ["O", 0.834, 0.2622, 0.7805], ["O", 0.246, 0.8258, 0.8821], ["B", 0.0231, 0.7777, 0.8199], ["O", 0.2306, 0.196, 0.8294], ["Si", 0.2692, 0.6956, 0.8933], ["O", 0.6255, 0.3176, 0.6239], ["B", 0.8015, 0.4419, 0.8675], ["O", 0.5387, 0.5271, 0.6219], ["B", 0.0488, 0.8833, 0.9503], ["Si", 0.2847, 0.9364, 0.7684], ["O", 0.2844, 0.9892, 0.845], ["B", 0.2131, 0.2321, 0.9504], ["O", 0.2114, 0.3687, 0.7183], ["B", 0.5101, 0.9092, 0.7926], ["O", 0.3066, 0.1918, 0.9639], ["O", 0.6696, 0.8019, 0.9644], ["Si", 0.9252, 0.3387, 0.6453], ["B", 0.6696, 0.0889, 0.9507], ["O", 0.0611, 0.4028, 0.8343], ["O", 0.9899, 0.3756, 0.7177], ["B", 0.4227, 0.3915, 0.6771], ["O", 0.09, 0.745, 0.8416], ["B", 0.3504, 0.7124, 0.6778], ["Si", 0.7126, 0.6295, 0.8809], ["B", 0.7783, 0.9506, 0.6883], ["O", 0.9352, 0.4511, 0.8708], ["B", 0.7859, 0.4721, 0.748], ["O", 0.5779, 0.6718, 0.8782], ["O", 0.3046, 0.4376, 0.8268], ["B", 0.036, 0.114, 0.9088], ["B", 0.2069, 0.8536, 0.8563], ["O", 0.8686, 0.9529, 0.6684], ["B", 0.4754, 0.0448, 0.7245], ["O", 0.6749, 0.5766, 0.8461], ["O", 0.1348, 0.8382, 0.9649], ["O", 0.8017, 0.6562, 0.6228], ["O", 0.176, 0.6326, 0.9228], ["O", 0.3503, 0.0089, 0.7372], ["B", 0.6319, 0.0578, 0.7072], ["O", 0.71, 0.3764, 0.8444], ["O", 0.3028, 0.6569, 0.9654], ["B", 0.9905, 0.0356, 0.6507], ["O", 0.311, 0.6015, 0.6958], ["B", 0.9981, 0.6846, 0.7724], ["O", 0.7423, 0.05, 0.6946], ["O", 0.7985, 0.1591, 0.9661], ["O", 0.5046, 0.9729, 0.623], ["O", 0.1897, 0.8295, 0.6239], ["O", 0.9963, 0.5929, 0.692], ["B", 0.0615, 0.4741, 0.8588], ["B", 0.9674, 0.8759, 0.8966], ["Si", 0.8918, 0.4254, 0.7013], ["O", 0.5396, 0.7994, 0.7981], ["O", 0.6649, 0.6489, 0.6632], ["O", 0.6723, 0.0714, 0.9226], ["O", 0.9804, 0.9837, 0.6236], ["B", 0.1581, 0.301, 0.6524], ["O", 0.0088, 0.8451, 0.9232], ["B", 0.1624, 0.3893, 0.8188], ["O", 0.1233, 0.8037, 0.7632], ["Si", 0.9646, 0.2195, 0.7767], ["O", 0.2968, 0.3925, 0.6678], ["O", 0.6752, 0.4589, 0.7659], ["Si", 0.2161, 0.0456, 0.8202], ["B", 0.1783, 0.7992, 0.6525], ["O", 0.9271, 0.5755, 0.7531], ["O", 0.6968, 0.6473, 0.7377], ["O", 0.7566, 0.5001, 0.8887], ["O", 0.0078, 0.202, 0.7446], ["B", 0.3129, 0.4693, 0.6988], ["O", 0.8685, 0.718, 0.6951], ["O", 0.9142, 0.1227, 0.9148], ["B", 0.1726, 0.6045, 0.9504], ["O", 0.5369, 0.0337, 0.9649], ["O", 0.6049, 0.0605, 0.7363], ["B", 0.6438, 0.5658, 0.7628], ["O", 0.8228, 0.3403, 0.6711], ["Si", 0.6726, 0.6566, 0.9509], ["B", 0.6647, 0.7502, 0.7313], ["O", 0.8434, 0.194, 0.6244], ["O", 0.1696, 0.3154, 0.9656], ["O", 0.9803, 0.4795, 0.6238], ["O", 0.442, 0.7687, 0.8984], ["O", 0.5988, 0.7952, 0.7496], ["O", 0.1163, 0.3222, 0.7926], ["O", 0.6869, 0.6412, 0.9186], ["B", 0.7668, 0.0345, 0.9094], ["O", 0.3625, 0.6833, 0.6212]]}, "definitions": "The barrier for holes is the channel's valence edge less the insulator's, and that for electrons is the insulator's conduction edge less the channel's. By our own rule, the glass's valence edge passes over one filled level for every 20 anions, which in oxides usually puts it 0.2 to 0.7 eV under the highest, and with nitrogen can put it further. Its conduction edge passes over up to as many empty levels that are spread over fewer than ten atoms.", "run_times": ["r²SCAN and HSE06 on the channel's crystal (8 atoms): 8 s on 16 vCPUs (Intel Xeon).", "melt, quench and vibrations of the glass with PET-MAD, 6 runs (130 atoms): 3,027 to 3,882 s each on 4 vCPUs (AMD EPYC).", "r²SCAN relaxation of the glass in the DFT code, 6 runs (130 atoms): 197 to 810 s each on 16 vCPUs (AMD EPYC, Intel Xeon).", "levels of the glass in the DFT code, once with HSE06 and twice with dielectric-dependent PBE0, 6 runs (130 atoms): 247 to 446 s each on 16 vCPUs (AMD EPYC).", "melt and quench of the insulator on the channel with PET-MAD, 10 runs (297 atoms): 1,254 to 2,133 s each on 16 vCPUs (AMD EPYC, Intel Xeon).", "r²SCAN relaxation of the stack in the DFT code, 10 runs (393 atoms): 290 to 465 s each on 16 vCPUs (Intel Xeon)."]}